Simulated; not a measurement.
{"series": "Core levels after adsorption of AlMe2(OiPr) on β-Si₃N₄(0001)", "what_changes": "how the surface is ended", "about": "These values are gathered from the members' own records, and the series may have further members that aren't given here. A pair of members is compared in the methods that have both. The methods disagree on it if two put it in opposite orders, each by more than any stated margin, and it's otherwise too close to tell if one is within that margin. Signs are counted likewise. A percentage is null where the mean size is within the margin. Agreement between methods doesn't show that they're right.", "quantities": [{"quantity": "Al 2p3/2 binding energy from the clean face's vacuum level, in eV", "methods_and_checks": ["Plane-wave PAW DFT in VASP 6.6.1, as the difference of total energies with and without a core hole, corrected on a surface for the hole's periodic images. Each functional takes the same structure, which r²SCAN+rVV10 in our DFT code relaxed, mostly from a learned potential's proposal. Each element's binding energies are tied to one measured line, so the functionals' agreement on their size shows little, and it's their changes between members that test them. The runs have a frozen core, and on our test molecules r²SCAN's 2p shifts of Al, Si, P and S were on average 6 to 7% larger than all-electron PySCF's, by up to 0.6 eV, and some metals' were off by as large a share or more. A small shift whose initial- and final-state parts nearly cancel can be off by a larger one. A member with unlike atoms of an element gives the sort that its note names. Unless the quantity names an element, that atom can be of another element from one member to the next, as the one that binds comes first. Outside metals each face has its own zero, its vacuum level, so a change of binding energy between faces includes that of their potentials, and spectra wouldn't show it as it stands. Members can differ in their site and coverage, and their own records have the known errors."], "members": [{"member": "bare β-Si₃N₄(0001)", "note": "2p3/2 of Al in AlMe2(OiPr), bonded to O and 2 C, and to N of the surface; its sort is unchecked against measurements", "r²SCAN": 80.86, "HSE06": 80.84, "PBEsol": 80.68}, {"member": "β-Si₃N₄(0001) with 6.0 F and 6.0 NH per nm²", "note": "2p3/2 of Al in AlMe2(OiPr), bonded to O and 2 C, and to F of the surface; its sort is unchecked against measurements", "r²SCAN": 78.48, "HSE06": 78.44, "PBEsol": 78.37}, {"member": "β-Si₃N₄(0001) with 6.0 NH₂ and 6.0 NH per nm²", "note": "2p3/2 of Al in AlMe2(OiPr), bonded to O and 2 C, and to N of the surface; its sort is unchecked against measurements", "r²SCAN": 76.62, "HSE06": 76.55, "PBEsol": 76.53}, {"member": "β-Si₃N₄(0001) with 6.0 OH and 6.0 NH per nm²", "note": "2p3/2 of Al in AlMe2(OiPr), bonded to O and 2 C, and to O of the surface; its sort is unchecked against measurements", "r²SCAN": 78.58, "HSE06": 78.53, "PBEsol": 78.48}], "agreement": {"margin": 0.1, "all methods": {"on_each_member's_sign": {"agree": 4, "disagree": 0}, "on_each_pair's_order": {"agree": 5, "disagree": 0, "too_close_to_tell": 1}}, "HSE06 against r²SCAN": {"on_each_member's_sign": {"agree": 4, "disagree": 0}, "on_each_pair's_order": {"agree": 5, "disagree": 0, "too_close_to_tell": 1}, "mean_difference": -0.045, "mean_absolute_difference_as_percent_of_the_mean_size": 0.1, "mean_absolute_difference_in_changes_between_members_as_percent_of_their_mean_size": 1.2}, "PBEsol against r²SCAN": {"on_each_member's_sign": {"agree": 4, "disagree": 0}, "on_each_pair's_order": {"agree": 5, "disagree": 0, "too_close_to_tell": 1}, "mean_difference": -0.12, "mean_absolute_difference_as_percent_of_the_mean_size": 0.2, "mean_absolute_difference_in_changes_between_members_as_percent_of_their_mean_size": 2.2}}}, {"quantity": "shift from free AlMe2(OiPr)'s Al bonded to O and 2 C, in eV", "methods_and_checks": ["Plane-wave PAW DFT in VASP 6.6.1, as the difference of total energies with and without a core hole, corrected on a surface for the hole's periodic images. Each functional takes the same structure, which r²SCAN+rVV10 in our DFT code relaxed, mostly from a learned potential's proposal. Each element's binding energies are tied to one measured line, so the functionals' agreement on their size shows little, and it's their changes between members that test them. The runs have a frozen core, and on our test molecules r²SCAN's 2p shifts of Al, Si, P and S were on average 6 to 7% larger than all-electron PySCF's, by up to 0.6 eV, and some metals' were off by as large a share or more. A small shift whose initial- and final-state parts nearly cancel can be off by a larger one. A member with unlike atoms of an element gives the sort that its note names. Unless the quantity names an element, that atom can be of another element from one member to the next, as the one that binds comes first. Outside metals each face has its own zero, its vacuum level, so a change of binding energy between faces includes that of their potentials, and spectra wouldn't show it as it stands. Members can differ in their site and coverage, and their own records have the known errors."], "members": [{"member": "bare β-Si₃N₄(0001)", "note": "2p3/2 of Al in AlMe2(OiPr), bonded to O and 2 C, and to N of the surface; counted from free AlMe2(OiPr)'s Al bonded to O and 2 C; its sort is unchecked against measurements", "r²SCAN": 1.42, "HSE06": 1.41, "PBEsol": 1.31}, {"member": "β-Si₃N₄(0001) with 6.0 F and 6.0 NH per nm²", "note": "2p3/2 of Al in AlMe2(OiPr), bonded to O and 2 C, and to F of the surface; counted from free AlMe2(OiPr)'s Al bonded to O and 2 C; its sort is unchecked against measurements", "r²SCAN": -0.96, "HSE06": -0.99, "PBEsol": -1.0}, {"member": "β-Si₃N₄(0001) with 6.0 NH₂ and 6.0 NH per nm²", "note": "2p3/2 of Al in AlMe2(OiPr), bonded to O and 2 C, and to N of the surface; counted from free AlMe2(OiPr)'s Al bonded to O and 2 C; its sort is unchecked against measurements", "r²SCAN": -2.81, "HSE06": -2.88, "PBEsol": -2.84}, {"member": "β-Si₃N₄(0001) with 6.0 OH and 6.0 NH per nm²", "note": "2p3/2 of Al in AlMe2(OiPr), bonded to O and 2 C, and to O of the surface; counted from free AlMe2(OiPr)'s Al bonded to O and 2 C; its sort is unchecked against measurements", "r²SCAN": -0.86, "HSE06": -0.9, "PBEsol": -0.9}], "agreement": {"margin": 0.1, "all methods": {"on_each_member's_sign": {"agree": 4, "disagree": 0}, "on_each_pair's_order": {"agree": 5, "disagree": 0, "too_close_to_tell": 1}}, "HSE06 against r²SCAN": {"on_each_member's_sign": {"agree": 4, "disagree": 0}, "on_each_pair's_order": {"agree": 5, "disagree": 0, "too_close_to_tell": 1}, "mean_difference": -0.0375, "mean_absolute_difference_as_percent_of_the_mean_size": 2.5, "mean_absolute_difference_in_changes_between_members_as_percent_of_their_mean_size": 1.5}, "PBEsol against r²SCAN": {"on_each_member's_sign": {"agree": 4, "disagree": 0}, "on_each_pair's_order": {"agree": 5, "disagree": 0, "too_close_to_tell": 1}, "mean_difference": -0.055, "mean_absolute_difference_as_percent_of_the_mean_size": 3.6, "mean_absolute_difference_in_changes_between_members_as_percent_of_their_mean_size": 1.9}}}, {"quantity": "O 1s binding energy from the clean face's vacuum level, in eV", "methods_and_checks": ["Plane-wave PAW DFT in VASP 6.6.1, as the difference of total energies with and without a core hole, corrected on a surface for the hole's periodic images. Each functional takes the same structure, which r²SCAN+rVV10 in our DFT code relaxed, mostly from a learned potential's proposal. Each element's binding energies are tied to one measured line, so the functionals' agreement on their size shows little, and it's their changes between members that test them. The runs have a frozen core, and on our test molecules r²SCAN's 2p shifts of Al, Si, P and S were on average 6 to 7% larger than all-electron PySCF's, by up to 0.6 eV, and some metals' were off by as large a share or more. A small shift whose initial- and final-state parts nearly cancel can be off by a larger one. A member with unlike atoms of an element gives the sort that its note names. Unless the quantity names an element, that atom can be of another element from one member to the next, as the one that binds comes first. Outside metals each face has its own zero, its vacuum level, so a change of binding energy between faces includes that of their potentials, and spectra wouldn't show it as it stands. Members can differ in their site and coverage, and their own records have the known errors."], "members": [{"member": "bare β-Si₃N₄(0001)", "note": "1s of O in AlMe2(OiPr), bonded to C and Al, and to Si of the surface; its sort is unchecked against measurements", "r²SCAN": 539.14, "HSE06": 539.13, "PBEsol": 539.2}, {"member": "β-Si₃N₄(0001) with 6.0 F and 6.0 NH per nm²", "note": "1s of O in AlMe2(OiPr), bonded to C and Al; its sort is unchecked against measurements", "r²SCAN": 535.79, "HSE06": 535.74, "PBEsol": 535.9}, {"member": "β-Si₃N₄(0001) with 6.0 NH₂ and 6.0 NH per nm²", "note": "1s of O in AlMe2(OiPr), bonded to C and Al; its sort is unchecked against measurements", "r²SCAN": 534.63, "HSE06": 534.56, "PBEsol": 534.76}, {"member": "β-Si₃N₄(0001) with 6.0 OH and 6.0 NH per nm²", "note": "1s of O in AlMe2(OiPr), bonded to C and Al; its sort is unchecked against measurements", "r²SCAN": 536.7, "HSE06": 536.66, "PBEsol": 536.84}], "agreement": {"margin": 0.1, "all methods": {"on_each_member's_sign": {"agree": 4, "disagree": 0}, "on_each_pair's_order": {"agree": 6, "disagree": 0}}, "HSE06 against r²SCAN": {"on_each_member's_sign": {"agree": 4, "disagree": 0}, "on_each_pair's_order": {"agree": 6, "disagree": 0}, "mean_difference": -0.0425, "mean_absolute_difference_as_percent_of_the_mean_size": 0.0, "mean_absolute_difference_in_changes_between_members_as_percent_of_their_mean_size": 1.3}, "PBEsol against r²SCAN": {"on_each_member's_sign": {"agree": 4, "disagree": 0}, "on_each_pair's_order": {"agree": 6, "disagree": 0}, "mean_difference": 0.11, "mean_absolute_difference_as_percent_of_the_mean_size": 0.0, "mean_absolute_difference_in_changes_between_members_as_percent_of_their_mean_size": 1.8}}}, {"quantity": "shift from free AlMe2(OiPr)'s O bonded to C and Al, in eV", "methods_and_checks": ["Plane-wave PAW DFT in VASP 6.6.1, as the difference of total energies with and without a core hole, corrected on a surface for the hole's periodic images. Each functional takes the same structure, which r²SCAN+rVV10 in our DFT code relaxed, mostly from a learned potential's proposal. Each element's binding energies are tied to one measured line, so the functionals' agreement on their size shows little, and it's their changes between members that test them. The runs have a frozen core, and on our test molecules r²SCAN's 2p shifts of Al, Si, P and S were on average 6 to 7% larger than all-electron PySCF's, by up to 0.6 eV, and some metals' were off by as large a share or more. A small shift whose initial- and final-state parts nearly cancel can be off by a larger one. A member with unlike atoms of an element gives the sort that its note names. Unless the quantity names an element, that atom can be of another element from one member to the next, as the one that binds comes first. Outside metals each face has its own zero, its vacuum level, so a change of binding energy between faces includes that of their potentials, and spectra wouldn't show it as it stands. Members can differ in their site and coverage, and their own records have the known errors."], "members": [{"member": "bare β-Si₃N₄(0001)", "note": "1s of O in AlMe2(OiPr), bonded to C and Al, and to Si of the surface; counted from free AlMe2(OiPr)'s O bonded to C and Al; its sort is unchecked against measurements", "r²SCAN": 2.35, "HSE06": 2.38, "PBEsol": 2.28}, {"member": "β-Si₃N₄(0001) with 6.0 F and 6.0 NH per nm²", "note": "1s of O in AlMe2(OiPr), bonded to C and Al; counted from free AlMe2(OiPr)'s O bonded to C and Al; its sort is unchecked against measurements", "r²SCAN": -1.0, "HSE06": -1.0, "PBEsol": -1.02}, {"member": "β-Si₃N₄(0001) with 6.0 NH₂ and 6.0 NH per nm²", "note": "1s of O in AlMe2(OiPr), bonded to C and Al; counted from free AlMe2(OiPr)'s O bonded to C and Al; its sort is unchecked against measurements", "r²SCAN": -2.16, "HSE06": -2.18, "PBEsol": -2.16}, {"member": "β-Si₃N₄(0001) with 6.0 OH and 6.0 NH per nm²", "note": "1s of O in AlMe2(OiPr), bonded to C and Al; counted from free AlMe2(OiPr)'s O bonded to C and Al; its sort is unchecked against measurements", "r²SCAN": -0.1, "HSE06": -0.09, "PBEsol": -0.08}], "agreement": {"margin": 0.1, "all methods": {"on_each_member's_sign": {"agree": 3, "disagree": 0, "too_close_to_tell": 1}, "on_each_pair's_order": {"agree": 6, "disagree": 0}}, "HSE06 against r²SCAN": {"on_each_member's_sign": {"agree": 3, "disagree": 0, "too_close_to_tell": 1}, "on_each_pair's_order": {"agree": 6, "disagree": 0}, "mean_difference": 0.005, "mean_absolute_difference_as_percent_of_the_mean_size": 1.1, "mean_absolute_difference_in_changes_between_members_as_percent_of_their_mean_size": 1.1}, "PBEsol against r²SCAN": {"on_each_member's_sign": {"agree": 3, "disagree": 0, "too_close_to_tell": 1}, "on_each_pair's_order": {"agree": 6, "disagree": 0}, "mean_difference": -0.0175, "mean_absolute_difference_as_percent_of_the_mean_size": 2.0, "mean_absolute_difference_in_changes_between_members_as_percent_of_their_mean_size": 2.0}}}, {"quantity": "C 1s binding energy from the clean face's vacuum level, in eV", "methods_and_checks": ["Plane-wave PAW DFT in VASP 6.6.1, as the difference of total energies with and without a core hole, corrected on a surface for the hole's periodic images. Each functional takes the same structure, which r²SCAN+rVV10 in our DFT code relaxed, mostly from a learned potential's proposal. Each element's binding energies are tied to one measured line, so the functionals' agreement on their size shows little, and it's their changes between members that test them. The runs have a frozen core, and on our test molecules r²SCAN's 2p shifts of Al, Si, P and S were on average 6 to 7% larger than all-electron PySCF's, by up to 0.6 eV, and some metals' were off by as large a share or more. A small shift whose initial- and final-state parts nearly cancel can be off by a larger one. A member with unlike atoms of an element gives the sort that its note names. Unless the quantity names an element, that atom can be of another element from one member to the next, as the one that binds comes first. Outside metals each face has its own zero, its vacuum level, so a change of binding energy between faces includes that of their potentials, and spectra wouldn't show it as it stands. Members can differ in their site and coverage, and their own records have the known errors."], "members": [{"member": "bare β-Si₃N₄(0001)", "note": "1s of C in AlMe2(OiPr), bonded to 3 H and Al, and to Si of the surface; its sort is unchecked against measurements", "r²SCAN": 291.16, "HSE06": 291.18, "PBEsol": 291.15}, {"member": "β-Si₃N₄(0001) with 6.0 F and 6.0 NH per nm²", "note": "1s of C in AlMe2(OiPr), bonded to 3 H and Al; its sort is unchecked against measurements", "r²SCAN": 288.38, "HSE06": 288.42, "PBEsol": 288.45}, {"member": "β-Si₃N₄(0001) with 6.0 NH₂ and 6.0 NH per nm²", "note": "1s of C in AlMe2(OiPr), bonded to 3 H and Al; its sort is unchecked against measurements", "r²SCAN": 287.21, "HSE06": 287.22, "PBEsol": 287.29}, {"member": "β-Si₃N₄(0001) with 6.0 OH and 6.0 NH per nm²", "note": "1s of C in AlMe2(OiPr), bonded to 3 H and Al; its sort is unchecked against measurements", "r²SCAN": 288.43, "HSE06": 288.47, "PBEsol": 288.52}], "agreement": {"margin": 0.1, "all methods": {"on_each_member's_sign": {"agree": 4, "disagree": 0}, "on_each_pair's_order": {"agree": 5, "disagree": 0, "too_close_to_tell": 1}}, "HSE06 against r²SCAN": {"on_each_member's_sign": {"agree": 4, "disagree": 0}, "on_each_pair's_order": {"agree": 5, "disagree": 0, "too_close_to_tell": 1}, "mean_difference": 0.0275, "mean_absolute_difference_as_percent_of_the_mean_size": 0.0, "mean_absolute_difference_in_changes_between_members_as_percent_of_their_mean_size": 0.9}, "PBEsol against r²SCAN": {"on_each_member's_sign": {"agree": 4, "disagree": 0}, "on_each_pair's_order": {"agree": 5, "disagree": 0, "too_close_to_tell": 1}, "mean_difference": 0.0575, "mean_absolute_difference_as_percent_of_the_mean_size": 0.0, "mean_absolute_difference_in_changes_between_members_as_percent_of_their_mean_size": 2.6}}}, {"quantity": "shift from free AlMe2(OiPr)'s C bonded to 3 H and Al, in eV", "methods_and_checks": ["Plane-wave PAW DFT in VASP 6.6.1, as the difference of total energies with and without a core hole, corrected on a surface for the hole's periodic images. Each functional takes the same structure, which r²SCAN+rVV10 in our DFT code relaxed, mostly from a learned potential's proposal. Each element's binding energies are tied to one measured line, so the functionals' agreement on their size shows little, and it's their changes between members that test them. The runs have a frozen core, and on our test molecules r²SCAN's 2p shifts of Al, Si, P and S were on average 6 to 7% larger than all-electron PySCF's, by up to 0.6 eV, and some metals' were off by as large a share or more. A small shift whose initial- and final-state parts nearly cancel can be off by a larger one. A member with unlike atoms of an element gives the sort that its note names. Unless the quantity names an element, that atom can be of another element from one member to the next, as the one that binds comes first. Outside metals each face has its own zero, its vacuum level, so a change of binding energy between faces includes that of their potentials, and spectra wouldn't show it as it stands. Members can differ in their site and coverage, and their own records have the known errors."], "members": [{"member": "bare β-Si₃N₄(0001)", "note": "1s of C in AlMe2(OiPr), bonded to 3 H and Al, and to Si of the surface; counted from free AlMe2(OiPr)'s C bonded to 3 H and Al; its sort is unchecked against measurements", "r²SCAN": 1.62, "HSE06": 1.61, "PBEsol": 1.52}, {"member": "β-Si₃N₄(0001) with 6.0 F and 6.0 NH per nm²", "note": "1s of C in AlMe2(OiPr), bonded to 3 H and Al; counted from free AlMe2(OiPr)'s C bonded to 3 H and Al; its sort is unchecked against measurements", "r²SCAN": -1.2, "HSE06": -1.2, "PBEsol": -1.23}, {"member": "β-Si₃N₄(0001) with 6.0 NH₂ and 6.0 NH per nm²", "note": "1s of C in AlMe2(OiPr), bonded to 3 H and Al; counted from free AlMe2(OiPr)'s C bonded to 3 H and Al; its sort is unchecked against measurements", "r²SCAN": -2.37, "HSE06": -2.39, "PBEsol": -2.38}, {"member": "β-Si₃N₄(0001) with 6.0 OH and 6.0 NH per nm²", "note": "1s of C in AlMe2(OiPr), bonded to 3 H and Al; counted from free AlMe2(OiPr)'s C bonded to 3 H and Al; its sort is unchecked against measurements", "r²SCAN": -1.14, "HSE06": -1.15, "PBEsol": -1.16}], "agreement": {"margin": 0.1, "all methods": {"on_each_member's_sign": {"agree": 4, "disagree": 0}, "on_each_pair's_order": {"agree": 5, "disagree": 0, "too_close_to_tell": 1}}, "HSE06 against r²SCAN": {"on_each_member's_sign": {"agree": 4, "disagree": 0}, "on_each_pair's_order": {"agree": 5, "disagree": 0, "too_close_to_tell": 1}, "mean_difference": -0.01, "mean_absolute_difference_as_percent_of_the_mean_size": 0.6, "mean_absolute_difference_in_changes_between_members_as_percent_of_their_mean_size": 0.5}, "PBEsol against r²SCAN": {"on_each_member's_sign": {"agree": 4, "disagree": 0}, "on_each_pair's_order": {"agree": 5, "disagree": 0, "too_close_to_tell": 1}, "mean_difference": -0.04, "mean_absolute_difference_as_percent_of_the_mean_size": 2.5, "mean_absolute_difference_in_changes_between_members_as_percent_of_their_mean_size": 2.3}}}, {"quantity": "shift from free AlMe2(OiPr)'s C bonded to H, O and 2 C, in eV", "methods_and_checks": ["Plane-wave PAW DFT in VASP 6.6.1, as the difference of total energies with and without a core hole, corrected on a surface for the hole's periodic images. Each functional takes the same structure, which r²SCAN+rVV10 in our DFT code relaxed, mostly from a learned potential's proposal. Each element's binding energies are tied to one measured line, so the functionals' agreement on their size shows little, and it's their changes between members that test them. The runs have a frozen core, and on our test molecules r²SCAN's 2p shifts of Al, Si, P and S were on average 6 to 7% larger than all-electron PySCF's, by up to 0.6 eV, and some metals' were off by as large a share or more. A small shift whose initial- and final-state parts nearly cancel can be off by a larger one. A member with unlike atoms of an element gives the sort that its note names. Unless the quantity names an element, that atom can be of another element from one member to the next, as the one that binds comes first. Outside metals each face has its own zero, its vacuum level, so a change of binding energy between faces includes that of their potentials, and spectra wouldn't show it as it stands. Members can differ in their site and coverage, and their own records have the known errors."], "members": [{"member": "bare β-Si₃N₄(0001)", "note": "1s of C in AlMe2(OiPr), bonded to H, O and 2 C; counted from free AlMe2(OiPr)'s C bonded to H, O and 2 C; its sort is unchecked against measurements", "r²SCAN": 0.89, "HSE06": 0.94, "PBEsol": 0.83}, {"member": "β-Si₃N₄(0001) with 6.0 F and 6.0 NH per nm²", "note": "1s of C in AlMe2(OiPr), bonded to H, O and 2 C; counted from free AlMe2(OiPr)'s C bonded to H, O and 2 C; its sort is unchecked against measurements", "r²SCAN": -0.88, "HSE06": -0.88, "PBEsol": -0.9}, {"member": "β-Si₃N₄(0001) with 6.0 NH₂ and 6.0 NH per nm²", "note": "1s of C in AlMe2(OiPr), bonded to H, O and 2 C; counted from free AlMe2(OiPr)'s C bonded to H, O and 2 C; its sort is unchecked against measurements", "r²SCAN": -1.78, "HSE06": -1.8, "PBEsol": -1.79}, {"member": "β-Si₃N₄(0001) with 6.0 OH and 6.0 NH per nm²", "note": "1s of C in AlMe2(OiPr), bonded to H, O and 2 C; counted from free AlMe2(OiPr)'s C bonded to H, O and 2 C; its sort is unchecked against measurements", "r²SCAN": -0.18, "HSE06": -0.18, "PBEsol": -0.21}], "agreement": {"margin": 0.1, "all methods": {"on_each_member's_sign": {"agree": 4, "disagree": 0}, "on_each_pair's_order": {"agree": 6, "disagree": 0}}, "HSE06 against r²SCAN": {"on_each_member's_sign": {"agree": 4, "disagree": 0}, "on_each_pair's_order": {"agree": 6, "disagree": 0}, "mean_difference": 0.0075, "mean_absolute_difference_as_percent_of_the_mean_size": 1.9, "mean_absolute_difference_in_changes_between_members_as_percent_of_their_mean_size": 2.4}, "PBEsol against r²SCAN": {"on_each_member's_sign": {"agree": 4, "disagree": 0}, "on_each_pair's_order": {"agree": 6, "disagree": 0}, "mean_difference": -0.03, "mean_absolute_difference_as_percent_of_the_mean_size": 3.2, "mean_absolute_difference_in_changes_between_members_as_percent_of_their_mean_size": 1.8}}}, {"quantity": "shift from free AlMe2(OiPr)'s C bonded to 3 H and C, in eV", "methods_and_checks": ["Plane-wave PAW DFT in VASP 6.6.1, as the difference of total energies with and without a core hole, corrected on a surface for the hole's periodic images. Each functional takes the same structure, which r²SCAN+rVV10 in our DFT code relaxed, mostly from a learned potential's proposal. Each element's binding energies are tied to one measured line, so the functionals' agreement on their size shows little, and it's their changes between members that test them. The runs have a frozen core, and on our test molecules r²SCAN's 2p shifts of Al, Si, P and S were on average 6 to 7% larger than all-electron PySCF's, by up to 0.6 eV, and some metals' were off by as large a share or more. A small shift whose initial- and final-state parts nearly cancel can be off by a larger one. A member with unlike atoms of an element gives the sort that its note names. Unless the quantity names an element, that atom can be of another element from one member to the next, as the one that binds comes first. Outside metals each face has its own zero, its vacuum level, so a change of binding energy between faces includes that of their potentials, and spectra wouldn't show it as it stands. Members can differ in their site and coverage, and their own records have the known errors."], "members": [{"member": "bare β-Si₃N₄(0001)", "note": "1s of C in AlMe2(OiPr), bonded to 3 H and C; counted from free AlMe2(OiPr)'s C bonded to 3 H and C; its sort is unchecked against measurements", "r²SCAN": 0.77, "HSE06": 0.78, "PBEsol": 0.72}, {"member": "β-Si₃N₄(0001) with 6.0 F and 6.0 NH per nm²", "note": "1s of C in AlMe2(OiPr), bonded to 3 H and C; counted from free AlMe2(OiPr)'s C bonded to 3 H and C; its sort is unchecked against measurements", "r²SCAN": -0.79, "HSE06": -0.78, "PBEsol": -0.81}, {"member": "β-Si₃N₄(0001) with 6.0 NH₂ and 6.0 NH per nm²", "note": "1s of C in AlMe2(OiPr), bonded to 3 H and C; counted from free AlMe2(OiPr)'s C bonded to 3 H and C; its sort is unchecked against measurements", "r²SCAN": -1.83, "HSE06": -1.84, "PBEsol": -1.86}, {"member": "β-Si₃N₄(0001) with 6.0 OH and 6.0 NH per nm²", "note": "1s of C in AlMe2(OiPr), bonded to 3 H and C; counted from free AlMe2(OiPr)'s C bonded to 3 H and C; its sort is unchecked against measurements", "r²SCAN": -0.33, "HSE06": -0.32, "PBEsol": -0.36}], "agreement": {"margin": 0.1, "all methods": {"on_each_member's_sign": {"agree": 4, "disagree": 0}, "on_each_pair's_order": {"agree": 6, "disagree": 0}}, "HSE06 against r²SCAN": {"on_each_member's_sign": {"agree": 4, "disagree": 0}, "on_each_pair's_order": {"agree": 6, "disagree": 0}, "mean_difference": 0.005, "mean_absolute_difference_as_percent_of_the_mean_size": 1.1, "mean_absolute_difference_in_changes_between_members_as_percent_of_their_mean_size": 0.7}, "PBEsol against r²SCAN": {"on_each_member's_sign": {"agree": 4, "disagree": 0}, "on_each_pair's_order": {"agree": 6, "disagree": 0}, "mean_difference": -0.0325, "mean_absolute_difference_as_percent_of_the_mean_size": 3.5, "mean_absolute_difference_in_changes_between_members_as_percent_of_their_mean_size": 1.1}}}, {"quantity": "shift from the substrate's own line, of a surface atom that the species has changed, in eV", "methods_and_checks": ["Plane-wave PAW DFT in VASP 6.6.1, as the difference of total energies with and without a core hole, corrected on a surface for the hole's periodic images. Each functional takes the same structure, which r²SCAN+rVV10 in our DFT code relaxed, mostly from a learned potential's proposal. Each element's binding energies are tied to one measured line, so the functionals' agreement on their size shows little, and it's their changes between members that test them. The runs have a frozen core, and on our test molecules r²SCAN's 2p shifts of Al, Si, P and S were on average 6 to 7% larger than all-electron PySCF's, by up to 0.6 eV, and some metals' were off by as large a share or more. A small shift whose initial- and final-state parts nearly cancel can be off by a larger one. A member with unlike atoms of an element gives the sort that its note names. Unless the quantity names an element, that atom can be of another element from one member to the next, as the one that binds comes first. Outside metals each face has its own zero, its vacuum level, so a change of binding energy between faces includes that of their potentials, and spectra wouldn't show it as it stands. Members can differ in their site and coverage, and their own records have the known errors."], "members": [{"member": "bare β-Si₃N₄(0001)", "note": "2p3/2 of surface Si bonded to 3 N, and to O of the species; its sort is unchecked against measurements", "r²SCAN": 1.17, "HSE06": 1.22, "PBEsol": 1.12}, {"member": "β-Si₃N₄(0001) with 6.0 NH₂ and 6.0 NH per nm²", "note": "1s of surface N bonded to 2 H and Si, and to Al of the species; its sort is unchecked against measurements", "r²SCAN": 2.46, "HSE06": 2.49, "PBEsol": 2.28}], "agreement": {"margin": 0.1, "all methods": {"on_each_member's_sign": {"agree": 2, "disagree": 0}, "on_each_pair's_order": {"agree": 1, "disagree": 0}}, "HSE06 against r²SCAN": {"on_each_member's_sign": {"agree": 2, "disagree": 0}, "on_each_pair's_order": {"agree": 1, "disagree": 0}, "mean_difference": 0.04, "mean_absolute_difference_as_percent_of_the_mean_size": 2.2, "mean_absolute_difference_in_changes_between_members_as_percent_of_their_mean_size": 1.6}, "PBEsol against r²SCAN": {"on_each_member's_sign": {"agree": 2, "disagree": 0}, "on_each_pair's_order": {"agree": 1, "disagree": 0}, "mean_difference": -0.115, "mean_absolute_difference_as_percent_of_the_mean_size": 6.3, "mean_absolute_difference_in_changes_between_members_as_percent_of_their_mean_size": 10.1}}}]}